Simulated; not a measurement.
{"series": "Crystals in I4/mcm with 2 Si and 4 X in the primitive cell: Hall coefficients", "what_changes": "the element X, and at times its site or the structure's type", "about": "These values are gathered from the members' own records, and the series may have further members that aren't given here. A pair of members is compared in the methods that have both. The methods disagree on it if two put it in opposite orders, each by more than any stated margin, and it's otherwise too close to tell if one is within that margin. Signs are counted likewise. A percentage is null where the mean size is within the margin. Agreement between methods doesn't show that they're right.", "quantities": [{"quantity": "the mean weak-field Hall coefficient at 295 K, for equal mean free paths, in 1e-10 m³/C", "methods_and_checks": ["Plane-wave PAW DFT, on perfect crystals at zero pressure, some of which may really be disordered, or stable only at another pressure or temperature. The main method is r²SCAN. Every method takes the main one's 0 K lattice. The transport is semiclassical, and the scattering isn't calculated: all states are assumed to have equal paths. The mean is a third of the Hall tensor's trace, and is negative for electrons. Our Hall coefficients missed their lab check, which was fixed beforehand for equal paths. In 15 nonmagnetic compounds at room temperature, two of them silicides and none an aluminide, the main method's differed from the measured ones by a median 59%, with one sign wrong, and 5 of 14 elements' signs were wrong too. For equal times the compounds' differed by 57%, with no sign wrong. With the phonons' own scattering they differed by 39%, with no sign wrong, in the 14 that gave a value. Most of the measurements are of films or were read off figures, and three doubtful ones were left out. Other studies of three of our worst misses, which we looked for only afterwards, differ from those used by up to tenfold and lie nearer to ours, so these figures may overstate our errors up to twofold."], "members": [{"member": "Zr2Si (I4/mcm)", "note": "For a field along at least one axis, the Hall coefficient's sign depends on the scattering. In r²SCAN its bands' parts of the mean Hall coefficient for equal paths nearly cancel, so unequal scattering could change even its sign. In r²SCAN its ρλ differs 2.4-fold between directions, so a polycrystal's Hall coefficient can lie far from this mean.", "r²SCAN": 2.87, "PBEsol": 2.85, "LAK": 3.03, "HSE06": 3.36, "r²SCAN with spin–orbit coupling": 2.86}, {"member": "Hf2Si (I4/mcm)", "note": "For a field along at least one axis, the Hall coefficient's sign depends on the scattering. In r²SCAN its ρλ differs 2.7-fold between directions, so a polycrystal's Hall coefficient can lie far from this mean.", "r²SCAN": 4.72, "PBEsol": 4.34, "LAK": 4.63, "HSE06": 4.81, "r²SCAN with spin–orbit coupling": 4.64}, {"member": "Ta2Si (I4/mcm)", "note": "In HSE06 the program warned of a possible lower state, with a gap or unpaired spins, though true metals can get that warning too. None was searched for. In r²SCAN its bands' parts of the mean Hall coefficient for equal paths nearly cancel, so unequal scattering could change even its sign.", "r²SCAN": -2.64, "PBEsol": -3.62, "LAK": -0.907, "HSE06": -1.11, "r²SCAN with spin–orbit coupling": -7.35}], "agreement": {"margin": 0.05, "all methods": {"on_each_member's_sign": {"agree": 3, "disagree": 0}, "on_each_pair's_order": {"agree": 3, "disagree": 0}}, "PBEsol against r²SCAN": {"on_each_member's_sign": {"agree": 3, "disagree": 0}, "on_each_pair's_order": {"agree": 3, "disagree": 0}, "mean_difference": -0.46, "mean_absolute_difference_as_percent_of_the_mean_size": 13.5, "mean_absolute_difference_in_changes_between_members_as_percent_of_their_mean_size": 13.0}, "LAK against r²SCAN": {"on_each_member's_sign": {"agree": 3, "disagree": 0}, "on_each_pair's_order": {"agree": 3, "disagree": 0}, "mean_difference": 0.601, "mean_absolute_difference_as_percent_of_the_mean_size": 19.4, "mean_absolute_difference_in_changes_between_members_as_percent_of_their_mean_size": 24.8}, "HSE06 against r²SCAN": {"on_each_member's_sign": {"agree": 3, "disagree": 0}, "on_each_pair's_order": {"agree": 3, "disagree": 0}, "mean_difference": 0.703, "mean_absolute_difference_as_percent_of_the_mean_size": 20.6, "mean_absolute_difference_in_changes_between_members_as_percent_of_their_mean_size": 19.6}, "r²SCAN with spin–orbit coupling against r²SCAN": {"on_each_member's_sign": {"agree": 3, "disagree": 0}, "on_each_pair's_order": {"agree": 3, "disagree": 0}, "mean_difference": -1.6, "mean_absolute_difference_as_percent_of_the_mean_size": 46.9, "mean_absolute_difference_in_changes_between_members_as_percent_of_their_mean_size": 63.9}}}, {"quantity": "the mean weak-field Hall coefficient at 295 K, for equal relaxation times, in 1e-10 m³/C", "methods_and_checks": ["Plane-wave PAW DFT, on perfect crystals at zero pressure, some of which may really be disordered, or stable only at another pressure or temperature. The main method is r²SCAN. Every method takes the main one's 0 K lattice. The transport is semiclassical, and the scattering isn't calculated: all states are assumed to have equal times. The mean is a third of the Hall tensor's trace, and is negative for electrons. Our Hall coefficients missed their lab check, which was fixed beforehand for equal paths. In 15 nonmagnetic compounds at room temperature, two of them silicides and none an aluminide, the main method's differed from the measured ones by a median 59%, with one sign wrong, and 5 of 14 elements' signs were wrong too. For equal times the compounds' differed by 57%, with no sign wrong. With the phonons' own scattering they differed by 39%, with no sign wrong, in the 14 that gave a value. Most of the measurements are of films or were read off figures, and three doubtful ones were left out. Other studies of three of our worst misses, which we looked for only afterwards, differ from those used by up to tenfold and lie nearer to ours, so these figures may overstate our errors up to twofold."], "members": [{"member": "Zr2Si (I4/mcm)", "note": "For a field along at least one axis, the Hall coefficient's sign depends on the scattering. In r²SCAN its bands' parts of the mean Hall coefficient for equal paths nearly cancel, so unequal scattering could change even its sign. In r²SCAN its ρλ differs 2.4-fold between directions, so a polycrystal's Hall coefficient can lie far from this mean.", "r²SCAN": 6.17, "PBEsol": 4.97, "LAK": 7.26, "HSE06": 7.94, "r²SCAN with spin–orbit coupling": 6.1}, {"member": "Hf2Si (I4/mcm)", "note": "For a field along at least one axis, the Hall coefficient's sign depends on the scattering. In r²SCAN its ρλ differs 2.7-fold between directions, so a polycrystal's Hall coefficient can lie far from this mean.", "r²SCAN": 9.21, "PBEsol": 7.85, "LAK": 9.94, "HSE06": 10.3, "r²SCAN with spin–orbit coupling": 8.83}, {"member": "Ta2Si (I4/mcm)", "note": "In HSE06 the program warned of a possible lower state, with a gap or unpaired spins, though true metals can get that warning too. None was searched for. In r²SCAN its bands' parts of the mean Hall coefficient for equal paths nearly cancel, so unequal scattering could change even its sign.", "r²SCAN": -5.31, "PBEsol": -5.97, "LAK": -3.94, "HSE06": -4.38, "r²SCAN with spin–orbit coupling": -10.0}], "agreement": {"margin": 0.05, "all methods": {"on_each_member's_sign": {"agree": 3, "disagree": 0}, "on_each_pair's_order": {"agree": 3, "disagree": 0}}, "PBEsol against r²SCAN": {"on_each_member's_sign": {"agree": 3, "disagree": 0}, "on_each_pair's_order": {"agree": 3, "disagree": 0}, "mean_difference": -1.07, "mean_absolute_difference_as_percent_of_the_mean_size": 15.6, "mean_absolute_difference_in_changes_between_members_as_percent_of_their_mean_size": 4.8}, "LAK against r²SCAN": {"on_each_member's_sign": {"agree": 3, "disagree": 0}, "on_each_pair's_order": {"agree": 3, "disagree": 0}, "mean_difference": 1.06, "mean_absolute_difference_as_percent_of_the_mean_size": 15.4, "mean_absolute_difference_in_changes_between_members_as_percent_of_their_mean_size": 4.4}, "HSE06 against r²SCAN": {"on_each_member's_sign": {"agree": 3, "disagree": 0}, "on_each_pair's_order": {"agree": 3, "disagree": 0}, "mean_difference": 1.26, "mean_absolute_difference_as_percent_of_the_mean_size": 18.3, "mean_absolute_difference_in_changes_between_members_as_percent_of_their_mean_size": 5.8}, "r²SCAN with spin–orbit coupling against r²SCAN": {"on_each_member's_sign": {"agree": 3, "disagree": 0}, "on_each_pair's_order": {"agree": 3, "disagree": 0}, "mean_difference": -1.71, "mean_absolute_difference_as_percent_of_the_mean_size": 24.8, "mean_absolute_difference_in_changes_between_members_as_percent_of_their_mean_size": 31.8}}}, {"quantity": "the mean weak-field Hall coefficient at 295 K, for the phonons' own scattering, in 1e-10 m³/C", "methods_and_checks": ["Plane-wave PAW DFT, on perfect crystals at zero pressure, some of which may really be disordered, or stable only at another pressure or temperature. The main method is r²SCAN. The linearised Boltzmann equation was solved at 295 K, at each functional's own 0 K lattice and without spin–orbit coupling, with harmonic phonons and their couplings from density-functional perturbation theory. It leaves out thermal expansion, anharmonicity, defects and all other scattering. The mean is a third of the Hall tensor's trace, and is negative for electrons. Our Hall coefficients missed their lab check, which was fixed beforehand for equal paths. In 15 nonmagnetic compounds at room temperature, two of them silicides and none an aluminide, the main method's differed from the measured ones by a median 59%, with one sign wrong, and 5 of 14 elements' signs were wrong too. For equal times the compounds' differed by 57%, with no sign wrong. With the phonons' own scattering they differed by 39%, with no sign wrong, in the 14 that gave a value. Most of the measurements are of films or were read off figures, and three doubtful ones were left out. Other studies of three of our worst misses, which we looked for only afterwards, differ from those used by up to tenfold and lie nearer to ours, so these figures may overstate our errors up to twofold."], "members": [{"member": "Zr2Si (I4/mcm)", "note": "In r²SCAN its ρλ differs 2.4-fold between directions, so a polycrystal's Hall coefficient can lie far from this mean.", "r²SCAN": 6.68}, {"member": "Hf2Si (I4/mcm)", "note": "In r²SCAN its ρλ differs 2.7-fold between directions, so a polycrystal's Hall coefficient can lie far from this mean.", "r²SCAN": 10.8}, {"member": "Ta2Si (I4/mcm)", "note": "In HSE06 the program warned of a possible lower state, with a gap or unpaired spins, though true metals can get that warning too. None was searched for.", "r²SCAN": -5.59}]}, {"quantity": "the transverse magnetoresistance at 295 K, in 10 T and for a path of 10 nm, in %", "methods_and_checks": ["Plane-wave PAW DFT, on perfect crystals at zero pressure, some of which may really be disordered, or stable only at another pressure or temperature. The main method is r²SCAN. Every method takes the main one's 0 K lattice. The transport is semiclassical, and the scattering isn't calculated: all states are assumed to have equal paths. It's a mean over three axes at right angles, and has no lab check."], "members": [{"member": "Zr2Si (I4/mcm)", "r²SCAN": 2.1, "PBEsol": 2.0, "LAK": 2.2, "HSE06": 2.3, "r²SCAN with spin–orbit coupling": 2.0}, {"member": "Hf2Si (I4/mcm)", "r²SCAN": 2.4, "PBEsol": 1.9, "LAK": 2.6, "HSE06": 2.7, "r²SCAN with spin–orbit coupling": 2.2}, {"member": "Ta2Si (I4/mcm)", "note": "In HSE06 the program warned of a possible lower state, with a gap or unpaired spins, though true metals can get that warning too. None was searched for.", "r²SCAN": 2.5, "PBEsol": 3.0, "LAK": 2.3, "HSE06": 2.2, "r²SCAN with spin–orbit coupling": 1.4}], "agreement": {"margin": 0.01, "all methods": {"on_each_member's_sign": {"agree": 3, "disagree": 0}, "on_each_pair's_order": {"agree": 0, "disagree": 3}}, "PBEsol against r²SCAN": {"on_each_member's_sign": {"agree": 3, "disagree": 0}, "on_each_pair's_order": {"agree": 2, "disagree": 1}, "mean_difference": -0.0333, "mean_absolute_difference_as_percent_of_the_mean_size": 15.7, "mean_absolute_difference_in_changes_between_members_as_percent_of_their_mean_size": 250.0}, "LAK against r²SCAN": {"on_each_member's_sign": {"agree": 3, "disagree": 0}, "on_each_pair's_order": {"agree": 2, "disagree": 1}, "mean_difference": 0.0333, "mean_absolute_difference_as_percent_of_the_mean_size": 7.1, "mean_absolute_difference_in_changes_between_members_as_percent_of_their_mean_size": 100.0}, "HSE06 against r²SCAN": {"on_each_member's_sign": {"agree": 3, "disagree": 0}, "on_each_pair's_order": {"agree": 1, "disagree": 2}, "mean_difference": 0.0667, "mean_absolute_difference_as_percent_of_the_mean_size": 11.4, "mean_absolute_difference_in_changes_between_members_as_percent_of_their_mean_size": 150.0}, "r²SCAN with spin–orbit coupling against r²SCAN": {"on_each_member's_sign": {"agree": 3, "disagree": 0}, "on_each_pair's_order": {"agree": 1, "disagree": 2}, "mean_difference": -0.467, "mean_absolute_difference_as_percent_of_the_mean_size": 20.0, "mean_absolute_difference_in_changes_between_members_as_percent_of_their_mean_size": 250.0}}}]}